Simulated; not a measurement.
{"formula": "KTlPuCl6", "space_group": "Cc", "property": "magnetic ground state among collinear orders", "method": {"name": "r²SCAN+U (U = 1 eV on Pu)", "program": "dft", "known_error": "Our tests don't give its error for the magnetic order of a compound of Np or Pu, and it can choose the wrong order, or give one to a crystal that really has none."}, "notes": ["The moments are spins alone, and a site's is that within a sphere whose radius is about 0.4 of its atom's shortest bond.", "The values with spin–orbit coupling rest on a further run, with no atom moved and the spins started along c. All the others leave it out. A small change in an actinide's spin doesn't show that the coupling matters little.", "The moments on plutonium are the spins alone, without the orbital moment, which opposes the spin and is usually as large or larger. The real moments on plutonium, and their order, may be quite different, or they may vanish."], "caution": "Some of these results are doubtful; see the notes after them.", "structure": {"cell": {"a": 7.353, "b": 12.971, "c": 11.408, "beta": 90.37}, "sites": [["K", "4a", 0, 0.1752, 0], ["Tl", "4a", 0.0052, 0.4855, 0.2752], ["Pu", "4a", 0.0027, 0.1553, 0.3993], ["Cl", "4a", 0.0677, 0.013, 0.7828], ["Cl", "4a", 0.2048, 0.2642, 0.2587], ["Cl", "4a", 0.2302, 0.2978, 0.7629], ["Cl", "4a", 0.2853, 0.4605, 0.0222], ["Cl", "4a", 0.2958, 0.1089, 0.5191], ["Cl", "4a", 0.4363, 0.1692, 0.0026]], "relaxed_in": "r²SCAN+U (U = 1 eV on Pu)", "starting_structure": "a calculated one from the Alexandria database"}, "values": {"magnetic_order": "ferromagnetic", "kind_of_order_is_decided_in_this_method": false, "net_moment_μB_per_formula_unit": 4.0, "magnetisation_T": 0.17, "site_moments_μB": {"Pu": 3.87}, "with_spin_orbit": {"sizes_of_spin_moments_μB": {"Pu": 3.68}, "net_spin_moment_μB_per_formula_unit": 3.86}, "without_it_on_the_same_k_points": {"sizes_of_spin_moments_μB": {"Pu": 3.87}, "net_spin_moment_μB_per_formula_unit": 4.0}, "list_of_orders": [{"order": "parallel spins", "energy_meV_per_magnetic_atom": 0}, {"order": "spins opposed in half of the Pu–Pu pairs at 6.98 Å and half at 7.20 Å", "energy_meV_per_magnetic_atom": 0.1}, {"order": "spins opposed in none of the Pu–Pu pairs at 6.98 Å and half at 7.20 Å", "energy_meV_per_magnetic_atom": 0.2}, {"order": "spins opposed in half of the Pu–Pu pairs at 6.98 Å and none at 7.20 Å", "energy_meV_per_magnetic_atom": 0.2}, {"order": "spins opposed in all of the Pu–Pu pairs at 6.98 Å and all at 7.20 Å", "energy_meV_per_magnetic_atom": 0.2}]}, "ground_state": {"method": "r²SCAN+U", "program": "dft", "energy_above_hull_meV_per_atom": 8}, "notes_on_the_results": {"notes": ["By their coarse meshes of k-points, the list's energies can be several meV off.", "The lowest orders that were compared lie within 1 meV per magnetic atom of each other, so in this method the crystal would order only below about 10 K, if at all, unless other pairs of spins couple more strongly.", "The crystal's relaxation moved far from the starting structure.", "The crystal's relaxation began in space group P-31c with 18 atoms in the primitive cell, and didn't keep that symmetry.", "The magnetic order is undecided, since the lowest states are too close to rank with confidence. One of them has opposed spins and no net moment, and the values are for another.", "This is the lowest state found from 15 collinear starts. The list's distances and energies, per Pu, are from rougher runs with fewer k-points, on the structure relaxed from parallel spins. In the rougher runs, an opposed order at +0.2 meV per Pu has a gap in r²SCAN+U that is 0.07 eV wider than parallel spins'. The list leaves out further states, from +0.2 up.", "The electrons with a U may settle in several states, and this is the lowest that a search found in this cell. The orbitals with a U have less symmetry than the starting structure, and the atoms were free to follow. An order of f orbitals can distort a crystal far more here than it really does."]}}